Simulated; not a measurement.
{"formula": "Sc3PtGa3", "space_group": "C2/m", "property": "electric field gradients and quadrupole couplings", "method": {"name": "r²SCAN", "program": "dft", "known_error": "These runs use's own PAW data, which differ from the ground state's."}, "notes": ["The gradients are for atoms at rest. Vzz is the tensor's principal value of largest size. A coupling is the size of eQVzz/h, for the isotope's tabulated quadrupole moment Q (Stone, IAEA, INDC(NDS)-0833, 2021). A site's number counts its element's sites in the structure's order.", "Spin–orbit coupling is left out, which can move the gradients at and beside Pt. In our tests it moved some heavy elements' by next to nothing, and Bi's in Bi₂Se₃ by over half.", "We haven't compared a gradient at Pt with measurement, so the known error doesn't cover it."], "caution": "Some of these results are doubtful; see the notes after them.", "values": {"sites": {"Sc1": {"Vzz_1e21_V_per_m2": -2.21, "asymmetry": 0.65, "isotope": "45Sc", "quadrupole_coupling_size_MHz": 11.8, "highest_NQR_line_MHz": 2.41}, "Sc2": {"Vzz_1e21_V_per_m2": 0.87, "asymmetry": 0.98, "isotope": "45Sc", "quadrupole_coupling_size_MHz": 4.62, "highest_NQR_line_MHz": 0.888}, "Sc3": {"Vzz_1e21_V_per_m2": -0.97, "asymmetry": 0.29, "isotope": "45Sc", "quadrupole_coupling_size_MHz": 5.14, "highest_NQR_line_MHz": 1.09}, "Pt": {"Vzz_1e21_V_per_m2": 20.3, "asymmetry": 0.17, "Vzz_axis": "towards a neighbouring Ga"}, "Ga1": {"Vzz_1e21_V_per_m2": 6.22, "asymmetry": 0.96, "isotope": "69Ga", "quadrupole_coupling_size_MHz": 25.7, "highest_NQR_line_MHz": 14.7}, "Ga2": {"Vzz_1e21_V_per_m2": 3.45, "asymmetry": 0.16, "isotope": "69Ga", "quadrupole_coupling_size_MHz": 14.3, "highest_NQR_line_MHz": 7.17}, "Ga3": {"Vzz_1e21_V_per_m2": 3.13, "asymmetry": 0.31, "isotope": "69Ga", "quadrupole_coupling_size_MHz": 12.9, "highest_NQR_line_MHz": 6.58}}}, "structure": {"cell": {"a": 10.087, "b": 4.115, "c": 13.513, "beta": 108.61}, "sites": [["Sc", "4i", 0.0268, 0, 0.3786], ["Sc", "4i", 0.1054, 0, 0.9255], ["Sc", "4i", 0.2311, 0, 0.2313], ["Pt", "4i", 0.2581, 0, 0.6193], ["Ga", "4i", 0.3651, 0, 0.464], ["Ga", "4i", 0.3873, 0, 0.925], ["Ga", "4i", 0.4844, 0, 0.7739]], "relaxed_in": "r²SCAN", "starting_structure": "a guess, made by putting other elements into a known structure and scaling its cell"}, "ground_state": {"method": "r²SCAN", "program": "dft", "energy_above_hull_meV_per_atom": 25, "magnetic_order": "none"}, "notes_on_the_results": {"notes": ["By Löwdin's projections in the DFT code, Pt's d orbitals hold 8.96 electrons, and dxy + dx²−y² − (dxz + dyz)/2 − dz² is −0.03, with z along the axis of Vzz. These counts move charge from anions to cations, so they compare only between sites with like neighbours, and to about 0.03 electron. A positive imbalance makes Vzz more positive, but uneven p orbitals, which aren't counted, often outweigh it.", "The gradient at Pt is what is left of large parts that cancel.", "At Sc1, Sc2, Sc3, Ga1, Ga2 and Ga3, a coarser mesh of k-points may change the gradient by up to a quarter, or by 0.04 × 10²¹ V/m² where it is small.", "Where the asymmetry is near 1, Vzz's sign and axis say little."]}, "run_times": {"this_property": ["r²SCAN single point with electric field gradients (14 atoms, 800 k-points): 78 s on 16 vCPUs (Intel Xeon).", "r²SCAN single point with electric field gradients on a coarser k-mesh as a check (14 atoms, 400 k-points): 1.8 min on 4 vCPUs (Intel Xeon).", "r²SCAN single point (14 atoms, 400 k-points): 26 s on 16 vCPUs (AMD EPYC).", "Together these used 35 vCPU-minutes."]}}